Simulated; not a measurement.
{"formula": "Ca2TiGeO6", "space_group": "P4/mmm", "property": "effective masses", "method": {"name": "r²SCAN without spin–orbit coupling or phonons, as the bare bands' conductivity masses, averaged over each edge's carriers at 300 K", "program": "The DFT code and BoltzTraP2 26.3.1", "known_error": "In our tests against HSE06 with spin–orbit coupling, r²SCAN's mean masses were 8% off for the electrons of 12 semiconductors and 13% off for the holes of nine, which were mostly too light."}, "notes": ["A carrier's mass is the harmonic mean over directions.", "The distance to the next band is the least at one k-point, among the states within 0.1 eV of the edge.", "The remaining notes are on the crystal's structure and ground state.", "In a wide-gap oxide of Ti, V, Nb, Ta, Mo or W, the gap in r²SCAN is typically 0 to 15% below the measured edge of absorption, by our tests."], "values": {"electron_mass_mₑ": 1.8, "electron_masses_by_direction_mₑ": {"in the ab plane": 5.6, "along c": 0.78}, "electron_density_of_states_mass_mₑ": 4.0, "effective_density_of_conduction_states_at_300_K_per_cm3": 2e+20, "conduction_bottom_at": "Γ", "distance_to_the_next_conduction_band_eV": 0.0, "hole_mass_mₑ": 1.8, "hole_masses_by_direction_mₑ": {"in the ab plane": 2.0, "along c": 1.4}, "hole_density_of_states_mass_mₑ": 4.2, "effective_density_of_valence_states_at_300_K_per_cm3": 2.2e+20, "valence_top_at": "Z", "distance_to_the_next_valence_band_eV": 0.0}, "structure": {"cell": {"a": 5.345, "c": 3.818}, "sites": [["Ca", "2e", 0, 0.5, 0.5], ["Ti", "1a", 0, 0, 0], ["Ge", "1c", 0.5, 0.5, 0], ["O", "1b", 0, 0, 0.5], ["O", "1d", 0.5, 0.5, 0.5], ["O", "4j", 0.2547, 0.2547, 0]], "relaxed_in": "r²SCAN", "starting_structure": "a calculated one from the Alexandria database"}, "ground_state": {"method": "r²SCAN", "program": "dft", "energy_above_hull_meV_per_atom": 67, "magnetic_order": "none"}, "notes_on_the_results": {"notes": ["Two bands meet at the conduction bottom, to within 5 meV.", "Two bands meet at the valence top, to within 5 meV."]}, "run_times": {"this_property": ["r²SCAN single point with band energies (10 atoms, 72 k-points, bands at 60 k-points): 17 s on 4 vCPUs (Intel Xeon).", "r²SCAN single point with band energies, 4 runs (10 atoms, 72 k-points): from 3 s (bands at 278 k-points) to 5 s (bands at 320 k-points) on 16 vCPUs (AMD EPYC), summing to 15 s.", "BoltzTraP2, band interpolation and Boltzmann transport (10 atoms, 6 bands, 547 irreducible k-points): 6 s on 4 vCPUs (AMD EPYC).", "Together these used 5.5 vCPU-minutes."]}}